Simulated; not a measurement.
{"formula": "SrCa8Bi6", "space_group": "R-3", "property": "relaxed structure and formation energy", "method": {"name": "r²SCAN+rVV10", "program": "dft", "known_error": "On compounds with a large volume per atom in our tests, it missed measured formation enthalpies by 0.06 eV per atom and volumes by 1.7% on average. Its competing phases and elements may have used one too. Put on one zero, their energies agreed within 0.13 meV per atom in nine of ten, but about one magnetic run in fifty ended in another state."}, "notes": ["A learned potential took the relaxation's first steps, and DFT finished it. No distortion of lower symmetry was looked for, except any that an order of spins or orbitals brings, so the crystal may be unstable against one.", "The values with spin–orbit coupling rest on a further run, with no atom moved. All the others leave it out. In our tests on four compounds of Pb, formation energies lay 0.12 eV per atom below measured enthalpies on average without the coupling, and 0.03 below with it.", "The hull is built from a list of measured and predicted phases of these elements, in the same method. Most of those were relaxed by a learned potential and then loosely by DFT, which in a few left the potential's cell as it was.", "Without spin–orbit coupling, which lowers free atoms of Tl, Pb, Bi and Po, the cohesive energy is too high.", "A label such as Ca1 counts that element's sites, in the structure's order.", "Our list of phases has no other structure of this formula, so none was compared.", "Without spin–orbit coupling, the gap in r²SCAN+rVV10 of a compound of Pb, Bi or Po can be far wider than the real one, as it is in PbTe and Bi₂Te₃.", "With spin–orbit coupling a gap in r²SCAN+rVV10 is usually too narrow, so it needn't be nearer the real one than the gap without."], "structure": {"cell": {"a": 8.983, "c": 23.158}, "sites": [["Sr", "3a", 0, 0, 0], ["Ca", "6c", 0, 0, 0.3331], ["Ca", "18f", 0.0012, 0.3319, 0.1153], ["Bi", "18f", 0.0009, 0.3382, 0.9248]], "relaxed_in": "r²SCAN+rVV10", "before_relaxation": {"source": "a calculated one from the Open Quantum Materials Database", "space_group": "R-3", "cell": {"a": 9.073, "c": 23.089}, "sites": [["Sr", "3a", 0, 0, 0], ["Ca", "6c", 0, 0, 0.3331], ["Ca", "18f", 0.0009, 0.3323, 0.1146], ["Bi", "18f", 0.0007, 0.338, 0.9255]]}}, "values": {"formation_energy_eV_per_atom": -1.044, "energy_above_hull_meV_per_atom": 22, "cohesive_energy_eV_per_atom": 3.37, "band_gap_eV": 1.24, "gap_is_direct": false, "least_direct_gap_eV": 1.27, "density_g_per_cm3": 5.12, "volume_Å3_per_atom": 35.97, "magnetic_order": "none", "formation_energy_with_spin_orbit_eV_per_atom": -1.02, "band_gap_with_spin_orbit_eV": 0.97, "least_direct_gap_with_spin_orbit_eV": 1.02, "dimensions_of_bonding": 3, "is_polar": false, "nearest_neighbours_Å": {"Ca–Bi": 3.11, "Sr–Bi": 3.5}, "neighbours": {"Sr": "6 Bi at 3.50 Å and 6 Ca at 4.00 Å", "Ca1": "6 Bi (3 at 3.44 and 3 at 3.46 Å) and 6 Ca at 4.02 Å", "Ca2": "4 Bi at 3.11 to 3.31 Å, 5 Ca (1 at 3.82, 2 at 3.83 and 2 at 4.02 Å) and 1 Sr at 4.00 Å", "Bi": "6 Ca at 3.11 to 3.46 Å and 1 Sr at 3.50 Å"}, "lowest_mixture_of_other_formulas": [{"formula": "Ca3Bi2", "space_group": "Pnma", "share_of_atoms": 0.667, "formation_energy_eV_per_atom": -1.056, "structure_is_from": "our own calculations"}, {"formula": "SrCa2Bi2", "space_group": "P-3m1", "share_of_atoms": 0.333, "formation_energy_eV_per_atom": -1.088, "structure_is_by_analogy": true}], "energy_above_that_mixture_meV_per_atom": 22}, "notes_on_the_results": {"notes": ["The formation energy is relative to fcc Sr (ferromagnetic in r²SCAN+rVV10, unlike the real metal; the moments lower it by about 8 meV per atom), fcc Ca and rhombohedral Bi.", "The relaxed crystal is itself among the listed phases, one from OQMD.", "No moments survive from a start with parallel spins.", "The band gap is indirect, from Γ to the zone-boundary point k = (0, 0.5, 1). The least direct gap lies at Γ. Here k is in the reciprocal axes of the conventional cell."]}, "run_times": {"relaxation_and_ground_state": ["The learned potential PET-MAD, first guess at the structure, which DFT may not use (15 atoms): 9 s on 4 vCPUs (Intel Xeon).", "r²SCAN+rVV10 single point, 2 runs (15 atoms, 16 k-points): 13 s and 20 s (spin-polarised) on 4 vCPUs (AMD EPYC).", "r²SCAN+rVV10 relaxation, 2 runs (15 atoms): 12 s (98 k-points, 2 steps) and 14 s (16 k-points, 5 steps) on 16 vCPUs (AMD EPYC).", "r²SCAN+rVV10 single point with band energies, 2 runs (15 atoms, 16 k-points): 10 s (bands at 26 k-points) and 14 s (bands at 34 k-points) on 16 vCPUs (AMD EPYC).", "r²SCAN+rVV10+SOC single point with band energies, 2 runs (15 atoms, 16 k-points): 18 s (bands at 9 k-points) and 39 s (with a search for the band edges over many further k-points) on 16 vCPUs (AMD EPYC).", "Together these used 31 vCPU-minutes."]}}